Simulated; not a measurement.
{"molecule": "SnMe3(CF3)", "what": "The cross section and rate for the ionisation of trimethyl(trifluoromethyl)tin by electrons, with its polarisability, in the gas", "formula": "C4H9F3Sn", "ligands": {"Me": "methyl", "CF3": "trifluoromethyl"}, "about": "Each species is calculated as one molecule in vacuum, in its lowest form found. Molecules are chosen to fill series, and some have never been made.", "series": ["The ions of MMe3(CF3), in the gas", "The ions of SnMe3X, in the gas", "The ions of SnMeₙ(CF3), in the gas"], "method": {"structure": "The lowest form found of the neutral, a singlet, from starts that the learned potential OrbMol-v2 proposed. It was relaxed in ωB97X-D3(BJ), in PySCF.", "cross_section": "The binary-encounter-Bethe (BEB) model of Kim and Rudd (Phys. Rev. A 50, 3954), a formula with no fitted constant, on the binding and kinetic energies of Hartree–Fock orbitals from PySCF 2.15.1. Those are in def2-TZVP. The level with the largest share (94%) of the orbital that ωB97X-D3(BJ)'s ion lacks is moved to ωB97M-V's vertical ionisation energy, as is any that lies above that, and the others keep Hartree–Fock's energies, which are often too deep. The rates depend strongly on those levels, so they're rougher than the peak. It's the total over all the ions that a collision gives, but leaves out excitation followed by autoionisation. Orbitals of like energies are listed together. Atoms beyond Ne have that basis uncontracted, and SBKJC core potentials, after Huo and Kim (Chem. Phys. Lett. 319, 576). Ionisation from those cores is left out.", "on_G₀W₀'s_levels": "The same sum, on ωB97X-D3(BJ)'s orbitals in that basis, with their binding energies from PySCF's G₀W₀ (density-fitted, by analytic continuation), and with no level moved. Each estimates a band of the photoelectron spectrum, without spin–orbit coupling, though beyond about 20 eV a real band often breaks up into satellites. Levels that DFT puts deeper than 40 eV only keep DFT's energies, and are marked so. A level's make-up is Löwdin's, in the free atoms' orbitals.", "dipole_and_polarisability": "ωB97M-V without its VV10 term, in PySCF, with all electrons in x2c-TZVPPall and diffuse functions. The polarisability is the electronic part alone, from the dipole in small static fields."}, "checks_against_measurements": ["On 13 measured peak cross sections of main-group molecules (etchants, CO2 and halides of Si, Ga, Ge and Sn), BEB on Hartree–Fock's levels is off by a mean of 1.54 Å² (20.6%), and it misses the limits that were set beforehand (20% in values, 50% in their differences, and 85% of those with the right sign). Its mean signed error is -9.8%, and its largest is 3.71 Å². Its differences between related molecules are 38% off, and 10 of the 11 that are clearly not zero have the right sign. On those 13, BEB on G₀W₀'s levels is off by 22.7%, and misses the limits too. On 7 more (alcohols, oxides of nitrogen and C2H2), which are too few to judge, the two are off by 12.5% and 20.6%, or 16.1% and 19.5% with a rough value for SiMe4.", "The rates, and the cross sections away from the peak, aren't checked.", "On 240 measured photoelectron bands up to 20 eV, of 50 small closed-shell molecules with no metal (matched in order), G₀W₀ is off by a mean of 0.24 eV (1.6%) and at most 1.0 eV, which passes the limit of 3% that was set beforehand. On 58 measured first bands of closed shells, many with heavy atoms, G₀W₀ is off by a mean of 0.15 eV (1.3%) and at most 0.5 eV, which passes the limit of 3% that was set beforehand. Radicals' aren't checked.", "On 16 measured polarisabilities (of hydrides, halides, three metallocenes and OsO4), ωB97M-V is off by a mean of 0.31 Å³ (3.6%), which passes the limit of 6% that was set beforehand, as do its trends. It had no case like this one, so this counts as unchecked."], "vertical_ionisation_energy_eV": {"ωB97M-V": 10.31, "PBE0-D3(BJ)": 9.99, "r²SCAN-D4": 9.69, "B2GP-PLYP-D3(BJ)": 10.27}, "Hartree–Fock_orbitals_[binding_eV,kinetic_eV,electrons]": [[11.3, 25.6, 4], [11.8, 49.4, 2, "moved to the ionisation energy"], [15.2, 25.9, 6], [15.5, 25.1, 6], [16.6, 30.7, 2], [17.0, 94.0, 2], [17.4, 90.4, 4], [18.6, 84.5, 4], [21.3, 60.3, 2], [21.4, 75.4, 4], [25.3, 32.7, 4], [25.4, 72.2, 2], [26.1, 34.9, 2], [43.6, 105.5, 4], [46.0, 92.1, 2], [305.5, 435.9, 6], [311.9, 436.6, 2], [716.0, 1013.4, 6]], "BEB_cross_section_Å²": {"12 eV": 0.316, "15 eV": 1.27, "20 eV": 4.3, "30 eV": 9.57, "50 eV": 14.4, "70 eV": 15.8, "100 eV": 15.9, "200 eV": 13.1, "500 eV": 8.01, "1000 eV": 4.94}, "its_peak": {"eV": 84, "Å²": 16.0}, "BEB_rate_coefficient_for_Maxwellian_electrons_m³_per_s": {"kT = 2 eV": {"value": 2.1e-16, "with_the_methods'_highest_and_lowest_ionisation_energies": [2.1e-16, 2.5e-16]}, "kT = 3 eV": {"value": 2e-15, "with_the_methods'_highest_and_lowest_ionisation_energies": [2e-15, 2.2e-15]}, "kT = 5 eV": {"value": 1.6e-14, "with_the_methods'_highest_and_lowest_ionisation_energies": [1.6e-14, 1.6e-14]}, "kT = 10 eV": {"value": 9.3e-14, "with_the_methods'_highest_and_lowest_ionisation_energies": [9.3e-14, 9.6e-14]}}, "on_G₀W₀'s_levels": {"G₀W₀_levels_[binding_eV,kinetic_eV,electrons,make-up]": [[10.7, 26.9, 4, "72% C 2p"], [10.8, 55.8, 2, "35% C 2p, 32% F 2p"], [14.3, 30.7, 4, "55% C 2p, 36% H 1s"], [14.4, 55.5, 2, "42% F 2p, 34% C 2p"], [14.4, 67.3, 2, "58% F 2p, 25% C 2p"], [14.6, 27.8, 2, "56% C 2p, 34% H 1s"], [14.6, 36.1, 4, "50% C 2p, 30% H 1s"], [15.1, 76.3, 4, "76% F 2p"], [15.3, 33.0, 2, "43% C 2p, 26% Sn 5s"], [16.2, 84.6, 4, "99% F 2p"], [18.8, 51.1, 2, "49% F 2p, 34% C 2p"], [19.3, 77.0, 4, "76% F 2p"], [22.3, 33.6, 4, "52% C 2s, 39% H 1s"], [22.6, 79.2, 2, "54% F 2p, 23% C 2s"], [22.9, 31.5, 2, "48% C 2s, 32% H 1s"], [37.4, 106.1, 4, "84% F 2s"], [39.7, 90.4, 2, "70% F 2s"], [279.5, 435.5, 6, "99% C 1s", "DFT's"], [285.4, 436.0, 2, "100% C 1s", "DFT's"], [674.2, 1012.8, 6, "100% F 1s", "DFT's"]], "BEB_cross_section_Å²": {"12 eV": 0.401, "15 eV": 1.54, "20 eV": 5.22, "30 eV": 11.1, "50 eV": 16.3, "70 eV": 17.8, "100 eV": 17.7, "200 eV": 14.6, "500 eV": 8.89, "1000 eV": 5.47}, "its_peak": {"eV": 82, "Å²": 17.9}, "BEB_rate_coefficient_for_Maxwellian_electrons_m³_per_s": {"kT = 2 eV": 2.6e-16, "kT = 3 eV": 2.5e-15, "kT = 5 eV": 1.9e-14, "kT = 10 eV": 1.1e-13}, "agreement": "Its first level, at 10.75 eV, is 4% above ωB97M-V's vertical ionisation energy without its spin–orbit shift. Its peak is 12% above that on Hartree–Fock's levels, and its rate at kT = 3 eV is 21% above theirs."}, "in_ωB97M-V": {"dipole_moment_D": 3.47, "mean_polarisability_Å³": 13.8}, "atoms_in_ωB97X-D3(BJ)_Å": "Sn 0.000 0.000 0.000; C -2.105 0.207 0.199; H -2.510 -0.602 0.823; H -2.588 0.164 -0.789; H -2.351 1.170 0.668; C 0.893 1.606 -1.065; H 1.988 1.503 -1.062; H 0.630 2.565 -0.595; H 0.544 1.618 -2.108; C 0.577 -1.908 -0.735; H 0.144 -2.703 -0.112; H 0.229 -2.042 -1.769; H 1.672 -2.006 -0.718; F 0.600 1.341 2.614; C 0.817 0.126 2.037; F 2.164 -0.073 2.072; F 0.277 -0.795 2.882", "run_times": ["ωB97X-D3(BJ) relaxations of a neutral species, with its vibrations, and its single points in four functionals and with spin–orbit coupling, and its ions at that structure, its Hartree–Fock orbitals and its dipole in small fields, in PySCF (17 atoms): 874 s on 8 vCPUs (AMD EPYC).", "ωB97X-D3(BJ) single points of a neutral and its cation, with the neutral's Hartree–Fock orbitals and G0W0 levels, in PySCF (17 atoms): 152 s on 8 vCPUs (Intel Xeon)."]}